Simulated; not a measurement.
{"formula": "MgZr3Mn2", "space_group": "P4/mmm", "property": "plasma frequency and Fermi velocity", "method": {"name": "r²SCAN", "program": "The DFT code and BoltzTraP2 26.3.1", "known_error": "In our tests on 28 metals, its plasma frequencies missed the measured ones by 13% in the median and were mostly too high, most of all in the magnets Fe and FeSn, at 1.7 and 2.6 times the measured."}, "notes": ["BoltzTraP2 interpolated the bands from 396 irreducible k-points. The sums over the Fermi surface are at 300 K, without spin–orbit coupling. The plasma frequency is Drude's, unscreened. All electrons are taken to have one mean free path λ, which isn't calculated. Correlations that make electrons heavier are left out.", "These are the figures of the magnetic order that is given, and can change much with that order.", "The remaining notes are on the crystal's structure and ground state.", "r²SCAN can give a metal moments that are too large, or that the real one lacks, and can choose the wrong order.", "r²SCAN's large moments on Mn made several metals' volumes over 5% too large in our tests."], "caution": "The crystal's structure or ground state is in some doubt; see the notes after the results.", "structure": {"cell": {"a": 3.069, "c": 12.984}, "sites": [["Mg", "1a", 0, 0, 0], ["Zr", "1d", 0.5, 0.5, 0.5], ["Zr", "2h", 0.5, 0.5, 0.1947], ["Mn", "2g", 0, 0, 0.3437]], "relaxed_in": "r²SCAN", "starting_structure": "a calculated one from the Alexandria database"}, "values": {"plasma_frequency_eV": 4.15, "rms_fermi_velocity_1e5_m_per_s": 4.39, "resistivity_times_mean_free_path_1e-16_ohm_m2": 13.1, "lowest_plasma_frequency_eV": 3.47, "highest_plasma_frequency_eV": 4.45, "resistivity_times_mean_free_path_along_best_axis_1e-16_ohm_m2": 11.4, "resistivity_times_mean_free_path_along_worst_axis_1e-16_ohm_m2": 19.1, "spin_polarisation_of_current_percent": 28}, "ground_state": {"method": "r²SCAN", "program": "dft", "energy_above_hull_meV_per_atom": 86, "magnetic_order": "ferrimagnetic", "kind_of_order_is_decided_in_this_method": false}, "notes_on_the_results": {"notes": ["The plasma frequency is 4.45 eV in the ab plane and 3.47 along c, with a root mean square of 4.15.", "The resistivity times λ is 11.4 × 10⁻¹⁶ Ω m² in the ab plane and 19.1 along c, with a harmonic mean of 13.1.", "The mean plasma frequency is 3.32 eV for the majority spin and 2.49 eV for the minority spin, which add in squares. In these sums the two spins have 0.41 and 0.29 states per eV and atom, with root-mean-square velocities of 4.59 and 4.09 × 10⁵ m/s. With one relaxation time, the current's spin polarisation is 28%, in favour of the majority spin.", "The remaining notes are on the crystal's structure and ground state.", "The crystal's relaxation moved far from the starting structure.", "The magnetic order is undecided, since the lowest states are too close to rank with confidence."]}, "run_times": {"this_property": ["r²SCAN single point with band energies, 5 runs (6 atoms, 784 k-points, spin-polarised): from 8 s (bands at 77 k-points) to 45 s (bands at 320 k-points) on 16 vCPUs, summing to 1.7 min.", "BoltzTraP2, band interpolation and Boltzmann transport, 3 runs (6 atoms, 11 bands): from 8 s (180 irreducible k-points) to 11 s (396 irreducible k-points) on 4 vCPUs (Intel Xeon), summing to 28 s.", "Together these used 29 vCPU-minutes."]}}